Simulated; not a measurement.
{"formula": "LaTe3", "space_group": "Cmcm", "property": "sound speeds, the Debye temperature, and rough estimates of the thermal conductivity", "method": {"name": "Christoffel's equation for sound, starting from the crystal as relaxed in PBE", "program": "dft", "run_in": "PBE", "by_quantity": ["Debye temperature, longitudinal speed of sound, transverse speed of sound: PBE, from the elastic constants"], "in_general": "The elastic constants, from strained cells in the ground state's own method, give the speeds and the Debye temperature. Cahill's model gives the conductivity of a glass, and Slack's formula a rough one for the crystal, with no scattering calculated and the anharmonicity guessed from Poisson's ratio. In our test on 51 measured crystals, with r²SCAN's elastic constants, Slack's was typically off by a factor of 2.6, either way. The ground state's own program gives the stresses. Our own scripts fit the elastic constants to them, and apply the published formulas.", "caveats": ["PBE has no long-range dispersion forces, so any speed that rests on contacts between neutral layers, chains or molecules is unsure."]}, "notes": ["PBE has no long-range dispersion forces, so any speed that rests on contacts between neutral layers, chains or molecules is unsure."], "caution": "Some of these results are doubtful; see the notes after them.", "structure": {"cell": {"a": 4.439, "b": 28.028, "c": 4.432}, "sites": [["La", "4c", 0, 0.1731, 0.25], ["Te", "4c", 0, 0.2936, 0.25], ["Te", "4c", 0, 0.5797, 0.25], ["Te", "4c", 0, 0.9207, 0.25]], "relaxed_in": "PBE", "starting_structure": "a calculated one from the Materials Project"}, "values": {"longitudinal_sound_speed_of_a_polycrystal_in_km/s": 2.27, "shear_sound_speed_of_a_polycrystal_in_km/s": 1.31, "Debye_mean_of_the_sound_speeds_in_km/s": 0.94, "highest_sound_speed_in_any_direction_in_km/s": 4.15, "lowest_sound_speed_in_any_direction_in_km/s": 0.56, "acoustic_impedance_of_a_polycrystal_in_MRayl": 14.3, "Debye_temperature_from_the_elastic_constants_in_K": 86, "least_lattice_thermal_conductivity_at_300_K_by_Cahill's_model_in_W/(m_K)": 0.25, "lattice_thermal_conductivity_at_300_K_by_Slack's_formula_in_W/(m_K)": null}, "notes_on_the_results": {"notes": ["Sound, from the elastic constants by the DFT code's PBE: in a polycrystal 2.27 km/s lengthwise and 1.31 in shear, from a bulk modulus of 18.1 GPa, a shear modulus of 10.8 GPa and a density of 6.28 g/cm³. Its acoustic impedance is 14.3 MRayl.", "The three waves' speeds in km/s are 3.61, 2.66 and 0.56 along a; 1.03, 0.56 and 0.56 along b; 3.60, 2.66 and 0.56 along c. Over all directions they range from 0.56 to 4.15.", "Debye temperature: 86 K, from a mean speed of 0.94 km/s, which is over the single crystal's directions and weights the slowest waves most.", "Cahill's model gives 0.25 W/(m K) at 300 K for the conductivity that its lattice would have as a glass, which is roughly the least that it could have.", "In PBE it is a metal, whose electrons carry and scatter heat, so Slack's estimate is left out.", "A strain moves atoms by up to 0.14 Å, so a constant may depend on the strain's size."]}, "run_times": {"this_calculation": ["PBE relaxation in a fixed cell for the elastic constants, 15 runs (8 atoms, 15×15×15 k-mesh): from 64 s (3 steps) to 8.3 min (4 steps) on 16 vCPUs, summing to 55 min.", "PBE single point for the elastic constants (8 atoms, 15×15×15 k-mesh): 26 s on 16 vCPUs (AMD EPYC).", "Together these used 15 vCPU-hours."]}}